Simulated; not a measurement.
{"formula": "CaMoO4", "space_group": "I4_1/a", "property": "point defect", "of": {"defect": "N on O's site"}, "method": {"name": "r²SCAN supercell at one k-point, searched from several starting structures in PBEsol, relaxed in VASP, given its energies by single points in our DFT code, corrected for its size, and set against HSE06's band edges, with VASP's changes of energy in a larger supercell of 144 atoms", "program": "VASP 6.6.1 for the supercells' structures, with our DFT code for their energies, our DFT code for the band edges and the permittivity, and pydefect 0.10.1 for the correction", "known_error": "Twenty-four acceptors' levels were 0.26 eV from measured ones on average, and mostly too deep, and localised holes were up to 0.8 eV too deep; formation energies were 0.5 eV off for Schottky and Frenkel pairs, nearly all in halides, and a like calculation of neutral oxygen vacancies was 0.8 eV off; those tests had no larger supercell, with which 21 acceptors' error fell from 0.22 to 0.16 eV. All those tests but the oxygen vacancies' had VASP's energies for the supercells, and not our DFT code's. The cells weren't relaxed again in our DFT code, which would usually change the energies only slightly. A capture's relaxation and emission peak are more sensitive to that."}, "notes": ["Charges from +3 to −1 were calculated, in a supercell of 60 atoms whose images lie 10.0 Å apart. There, at one mean-value k-point, away from Γ, VASP relaxed 36 defect structures with PBEsol, and then, with r²SCAN, the best at each charge that the defect held. A relaxation stops, often at its first step in the second functional, once it is predicted to gain under 4 meV more in the first or 8 meV in the second, and that gain is counted. One that runs out of steps may have up to 50 meV left. The size correction (after Kumagai and Oba) uses a static permittivity of 9.5 to 11.6 by axis.", "The remaining notes are on the crystal's structure and ground state.", "In a wide-gap oxide of Ti, V, Nb, Ta, Mo or W, the gap in r²SCAN is typically 0 to 15% below the measured edge of absorption, by our tests."], "caution": "Some of these results are doubtful; see the notes after them.", "values": {"host_band_gap_eV": 4.88, "stable_charges": [3, 1, 0, -1], "further_charges_may_be_stable": true, "transition_levels": [{"charges": "+3/+1", "above_valence_band_eV": 1.54, "below_conduction_band_eV": 3.35}, {"charges": "+1/0", "above_valence_band_eV": null, "below_conduction_band_eV": null}, {"charges": "0/-1", "above_valence_band_eV": 2.26, "below_conduction_band_eV": 2.62, "kind": "hole localised at the defect"}], "formation_energy_with_fermi_level_at_valence_band_top_eV": {"+3": -2.08, "+2": -0.53, "+1": 1.0, "0": 2.81, "-1": 5.07}, "formation_energy_with_fermi_level_in_mid_gap_eV": 2.63, "growth_for_these_energies": {"favours_the_defect": "most", "chemical_potentials_from_elements_at_0_K_eV": {"N": -1.03, "O": -3.29}, "in_equilibrium_with": ["N₂ gas at 1000 K and 1 bar", "solid Mo₅N₆ (structure by analogy)", "solid Ca₈Mo₇O₂₀ from the Materials Project"]}, "unpaired_electrons": {"+3": 0, "+1": 0, "0": 1, "-1": 0}, "capture_of_a_carrier": {"charge_before": 0, "captures": "electron", "zero_phonon_line_eV": 2.62, "relaxation_energy_eV": 0.93, "mean_phonon_energy_meV": 73, "huang_rhys_factor": 12.7, "classical_barrier_to_nonradiative_capture_eV": 0.77, "emission_peak_if_radiative_eV": 1.7, "emission_width_at_300_K_eV": 0.65}}, "structure": {"origin_choice": 2, "cell": {"a": 5.226, "c": 11.382}, "sites": [["Ca", "4a", 0, 0.25, 0.125], ["Mo", "4b", 0, 0.25, 0.625], ["O", "16f", 0.1505, 0.0075, 0.7098]], "relaxed_in": "r²SCAN", "starting_structure": "a measured one from the Crystallography Open Database"}, "ground_state": {"method": "r²SCAN", "program": "our DFT code", "energy_above_hull_meV_per_atom": 0, "magnetic_order": "none"}, "notes_on_the_results": {"notes": ["Aligned by the mean electrostatic potential, HSE06's valence-band top lies 0.70 eV below r²SCAN's, and its conduction-band bottom 0.38 eV above r²SCAN's, whose gap is 3.80 eV with the supercell's settings. Unless it is said below, a deep level stays put while those edges move, so its depth changes by that edge's shift.", "The formation energies and levels are from single points in our DFT code with r²SCAN, at the same k-point, on the structures that VASP relaxed: the perfect cell's and the defect's at charges of +3, +2, +1, 0 and −1, and also as the trapped hole distorts it. The elements' energies are our DFT code's too, as the chemical potentials are. The structures, the spins, the orbitals that decide which states count, the changes in the larger supercell and the relaxation that follows a capture are VASP's. So are r²SCAN's own gap and band edges above, and the energy by which the perfect crystal traps a carrier, which therefore compares only roughly with the energies here.", "With r²SCAN, VASP also relaxed the states that are stable or nearly so in a larger supercell, of 144 atoms whose images lie 12.5 Å apart, and corrected them likewise. That changed their energies by +0.24 eV at +3, +0.07 eV at +2, +0.02 eV at +1, 0.00 eV at 0, −0.01 eV at 0 with the hole trapped and +0.01 eV at −1. The results include those changes, while the structures, the relaxation that follows a capture and any other state's energy are the first cell's. Counting from the valence-band top, the first cell alone gave (+3/+1) at 1.65 eV; (+1/0) unsettled at 1.84 eV; (0/−1) at 2.24 eV. A still larger cell might move (+3/+1) by up to as much again, either way.", "The level (+3/+1) takes more than one electron at once, but there the charge +2 lies 0.01 eV higher, so near that a negative U isn't shown. The level (+1/0) isn't settled, since if the localised hole comes out too deep, it comes out too near the valence band. The crossing (+1/−1) doesn't depend on that, and lies 2.04 eV above the valence-band top. At the level (0/−1) the hole is localised on a single N (one with 2 Ca and 2 Mo neighbours). Its energy is taken from the orbital that it empties, in the distorted cell with that orbital filled, since r²SCAN would spread it out, and moves with the valence-band top from r²SCAN to HSE06.", "At a charge of −1, it has 1 Mo at 1.74 Å, where O had 1 Mo at 1.78 Å. At a charge of +1, it has 1 O at 1.44 Å and 1 Mo at 1.91 Å, where O had 1 Mo at 1.78 Å, and lies 0.4 Å off the site, and one O atom has moved 1.0 Å towards the defect's site. At a charge of +3, it has 2 O at 1.39 to 1.43 Å, where O had 1 Mo at 1.78 Å (of which 1 Mo is now 2.04 Å away), and lies 1.3 Å off the site. At a charge of 0 the defect has the localised hole. 50% of its orbital is on one N, with 14% on one Mo and 12% on one O nearby. The N's 2 bonds to Mo, of 1.74 to 2.81 Å, lengthen by between 0.08 and 0.11 Å, and its 2 bonds to Ca, of 2.45 Å, lengthen by 0.06 Å. Farther out, one O at 2.90 Å moves most, by 0.15 Å.", "At a charge of 0 the defect can capture an electron from the conduction-band bottom, which frees 2.62 eV. The atoms then move, by 1.9 amu^½ Å in mass-weighted distance, and give 0.93 eV to phonons, so the emission peaks at 1.70 eV. Of that relaxation, 0.36 eV is the correction for the cell's size, mostly for the ions' polarisation beyond it. The motion and its forces are only those within the cell. By the forces that set off that motion, the phonons' mean energy is 73 meV, and so the Huang–Rhys factor is 13. That makes the band 0.61 eV wide at half its height in the cold, and 0.65 eV at 300 K. The two states' parabolas cross 0.77 eV up, which is the classical barrier to capture without light. Any error in HSE06's gap passes into these energies. Stiff modes rule the phonons' mean energy, so the Huang–Rhys factor is a lower bound. The electron is taken from its band's edge, though by this method it first traps itself in this crystal, by 0.70 eV, which would lower the zero-phonon line by as much. In our tests in GaN, this method's emission peaks were 0.15 to 0.9 eV too low.", "At a charge of +3 at least one starting structure didn't settle, or rearranged the whole cell, and is left out.", "By this method a hole also traps itself in the perfect crystal, by 0.41 eV, so no more than the rest of its depth binds it to the defect.", "These numbers aren't settled, and are only for information. Counted from the valence-band top, the runs put the level (+1/0) at 1.81 eV.", "N₂ and O₂ are taken as no richer than at 1000 K and 1 bar, and all else is at 0 K. With the Fermi level less than 0.69 eV above the valence-band top its energy is below zero, so it would form until it had pushed the Fermi level back.", "The charge 0 is stable by only 0.22 eV, which is within this method's error, so it may not be stable at all. No charge more positive than +3 was calculated, though it may reach one, so a level may be missing, and the formation energy too high. Only the nearest neighbours are listed, so longer bonds may be left out. In such a compound of Mo, HSE06's gap may be too wide as well as too narrow, and the levels' depths err with it. The edges' error also passes into the formation energies of charged states, and of those with a shallow or localised carrier.", "The remaining notes are on the crystal's structure and ground state.", "Learned potentials relaxed some other structures of this formula and put them higher, and DFT didn't calculate them, so one may still be lower."]}, "run_times": {"this_property": ["Our DFT code, r²SCAN single point, 8 runs: from 8 s (12 atoms, 75 k-points) to 77 s (60 atoms, 1 k-point, spin-polarised) on 4 vCPUs, summing to 5.0 min.", "Our DFT code, HSE06 single point with band energies (12 atoms, 32 k-points, bands at 2 k-points): 21 s on 16 vCPUs (AMD EPYC).", "Our DFT code, r²SCAN single point with band energies, 2 runs (12 atoms, 128 k-points): 6 s (bands at 4 k-points) and 9 s (bands at 15 k-points) on 4 vCPUs.", "Our DFT code, r²SCAN DFPT Γ-point phonons, permittivity and Born charges with their ground state (12 atoms, 75 k-points, further k-points of its own for the field's response): 16 s on 16 vCPUs (AMD EPYC).", "pydefect, finite-size charge corrections, 48 runs: 2 to 4 s each on 4 vCPUs, summing to 1.8 min.", "Its runs, timed or not, include those on the perfect crystal, and any on an element, but not those behind its hull of competing phases."]}}